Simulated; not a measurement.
{"formula": "MgIn2Ga9", "space_group": "P4/mmm", "property": "relaxed structure and formation energy", "method": {"name": "r²SCAN", "program": "dft", "known_error": "On alloys and other crystals with few anions or none in our tests, it missed measured formation enthalpies by 0.05 eV per atom and volumes by 1.5% on average. Its competing phases and elements may have used any of our builds. Put on one zero, their energies agreed within 0.13 meV per atom in nine of ten, but about one magnetic run in fifty ended in another state."}, "notes": ["DFT took every step of the relaxation. No distortion of lower symmetry was looked for, except any that an order of spins or orbitals brings, so the crystal may be unstable against one.", "The hull is built from a list of measured and predicted phases of these elements, in the same method. Most of those were relaxed by a learned potential and then loosely by DFT, which in a few left the potential's cell as it was.", "The states at the Fermi level are averaged over about 0.1 eV.", "A label such as Ga1 counts that element's sites, in the structure's order.", "The formation energy is relative to hcp Mg, tetragonal In and α-Ga.", "Our list of phases has no other structure of this formula, so none was compared."], "caution": "Some of these results are doubtful; see the notes after them.", "structure": {"cell": {"a": 3.945, "c": 15.278}, "sites": [["Mg", "1a", 0, 0, 0], ["In", "2g", 0, 0, 0.2997], ["Ga", "1c", 0.5, 0.5, 0], ["Ga", "2e", 0, 0.5, 0.5], ["Ga", "2h", 0.5, 0.5, 0.3679], ["Ga", "4i", 0, 0.5, 0.145]], "relaxed_in": "r²SCAN", "before_relaxation": {"source": "a calculated one from the Alexandria database", "space_group": "P4/mmm", "cell": {"a": 4.26, "c": 13.294}, "sites": [["Mg", "1a", 0, 0, 0], ["In", "2g", 0, 0, 0.3242], ["Ga", "1c", 0.5, 0.5, 0], ["Ga", "2e", 0, 0.5, 0.5], ["Ga", "2h", 0.5, 0.5, 0.331], ["Ga", "4i", 0, 0.5, 0.1538]]}}, "values": {"formation_energy_eV_per_atom": 0.08, "energy_above_hull_meV_per_atom": 120, "cohesive_energy_eV_per_atom": 2.59, "band_gap_eV": 0.0, "states_at_fermi_level_per_eV_per_atom": 0.4, "unenhanced_sommerfeld_coefficient_mJ_per_K2_per_mol_of_atoms": 0.95, "density_g_per_cm3": 6.16, "volume_Å3_per_atom": 19.81, "magnetic_order": "none", "dimensions_of_bonding": 3, "is_polar": false, "nearest_neighbours_Å": {"Ga–Ga": 2.79, "Mg–Ga": 2.79, "In–Ga": 2.98}, "neighbours": {"Mg": "12 Ga (4 at 2.79 and 8 at 2.97 Å) [cuboctahedron]", "In": "8 Ga (4 at 2.98 and 4 at 3.08 Å)", "Ga1": "4 Mg at 2.79 Å and 8 Ga at 2.97 Å [cuboctahedron]", "Ga2": "8 Ga (4 at 2.79 and 4 at 2.82 Å) [distorted cube]", "Ga3": "4 Ga at 2.82 Å and 4 In at 2.98 Å", "Ga4": "6 Ga (4 at 2.79 and 2 at 2.97 Å), 2 Mg at 2.97 Å and 2 In at 3.08 Å"}, "shortest_distances_of_other_pairs_Å": {"Mg–Mg": 3.94, "In–In": 3.94}, "lowest_mixture_of_other_formulas": [{"formula": "Ga", "share_of_atoms": 0.542}, {"formula": "Mg2Ga5", "space_group": "I4/mmm", "share_of_atoms": 0.292, "formation_energy_eV_per_atom": -0.137, "structure_is_from": "the Materials Project"}, {"formula": "In", "share_of_atoms": 0.167}], "energy_above_that_mixture_meV_per_atom": 120, "lower_form_from_a_second_start": {"space_group": "P4/mmm", "cell": {"a": 3.886, "c": 15.682}, "sites": [["Mg", "1a", 0, 0, 0], ["In", "2g", 0, 0, 0.3504], ["Ga", "1c", 0.5, 0.5, 0], ["Ga", "2e", 0, 0.5, 0.5], ["Ga", "2h", 0.5, 0.5, 0.2716], ["Ga", "4i", 0, 0.5, 0.1428]]}}, "notes_on_the_results": {"notes": ["The crystal's relaxation moved far from the starting structure.", "Started from a learned potential's guess instead, DFT relaxes the crystal into another form, with space group P4/mmm and 19.73 Å³ per atom, which is 12 meV per atom lower, and which the energy above the hull doesn't count.", "Neighbours in that form: Mg has 12 Ga (4 at 2.75 and 8 at 2.96 Å) [cuboctahedron]. In has 8 Ga (4 at 3.01 and 4 at 3.05 Å). Ga1 has 4 Mg at 2.75 Å and 8 Ga at 2.96 Å [cuboctahedron]. Ga2 has 4 Ga at 2.75 Å and 4 In at 3.05 Å. Ga3 has 4 Ga at 2.80 Å and 4 In at 3.01 Å. Ga4 has 8 Ga (4 at 2.75, 2 at 2.80 and 2 at 2.96 Å) and 2 Mg at 2.96 Å. The shortest Mg–Mg distance is 3.89 Å and In–In 3.89 Å.", "The other values and the later notes are of the crystal, and not of that form.", "No moments survive from a start with parallel spins."]}, "run_times": {"relaxation_and_ground_state": ["The learned potential PET-MAD, first guess at the structure, which DFT may not use (12 atoms): 20 s on 4 vCPUs (AMD EPYC).", "r²SCAN single point, 8 runs (12 atoms): from 12 s (243 k-points, light settings) to 33 s (392 k-points) on 4 vCPUs (Intel Xeon), summing to 2.6 min.", "r²SCAN relaxation, 2 runs (12 atoms): 17 s (243 k-points, 9 steps) and 25 s (196 k-points, 6 steps) on 16 vCPUs (Intel Xeon).", "r²SCAN relaxation, 2 runs (12 atoms, 64 k-points): 13 s (2 steps) and 43 s (12 steps) on 4 vCPUs (Intel Xeon).", "r²SCAN single point with band energies (12 atoms, 196 k-points, bands at 111 k-points): 12 s on 16 vCPUs (Intel Xeon).", "Together these used 30 vCPU-minutes."]}}